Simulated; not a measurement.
{"formula": "LuVO4", "space_group": "I4_1/a", "property": "relaxed structure and formation energy", "method": {"name": "r²SCAN", "program": "dft", "known_error": "On oxides and halides in our tests, it missed measured formation enthalpies by 0.07 eV per atom and volumes by 1% on average. Its competing phases and elements may have used any of our builds. Put on one zero, their energies agreed within 0.13 meV per atom in nine of ten, but about one magnetic run in fifty ended in another state."}, "notes": ["A learned potential took the relaxation's first steps, and DFT finished it. No distortion of lower symmetry was looked for, except any that an order of spins or orbitals brings, so the crystal may be unstable against one.", "The hull is built from a list of measured and predicted phases of these elements, in the same method. Most of those were relaxed by a learned potential and then loosely by DFT, which in a few left the potential's cell as it was.", "In our tests the cohesive energies of 22 transition metals missed by 0.4 eV per atom on average, and a compound carries its elements' errors in proportion.", "The formation energy is relative to hcp Lu (ferromagnetic in r²SCAN, unlike the real metal; the moments lower that metal by about 25 meV per Lu atom), bcc V and O₂ molecules.", "A real form can lie above another if it is made at high pressure or temperature. DFT can also misrank two forms, as r²SCAN puts rutile above anatase, and hcp Co above bcc.", "In our tests on thirteen oxides of pentavalent V, the gap in r²SCAN was from 13% narrower than the measured one to 30% wider, and more often wider."], "structure": {"origin_choice": 2, "cell": {"a": 4.97, "c": 10.991}, "sites": [["Lu", "4a", 0, 0.25, 0.125], ["V", "4b", 0, 0.25, 0.625], ["O", "16f", 0.1502, 0.006, 0.2938]], "relaxed_in": "r²SCAN", "before_relaxation": {"source": "a calculated one from the Materials Project", "space_group": "C2/c", "cell": {"a": 7.042, "b": 11.042, "c": 4.981, "beta": 134.08}, "sites": [["Lu", "4e", 0, 0.1258, 0.25], ["V", "4e", 0, 0.6199, 0.25], ["O", "8f", 0.1479, 0.2947, 0.6397], ["O", "8f", 0.2395, 0.0422, 0.8325]]}}, "values": {"formation_energy_eV_per_atom": -3.227, "energy_above_hull_meV_per_atom": 21, "cohesive_energy_eV_per_atom": 6.62, "band_gap_eV": 2.94, "gap_is_direct": true, "least_direct_gap_eV": 2.94, "density_g_per_cm3": 7.09, "volume_Å3_per_atom": 11.31, "magnetic_order": "none", "dimensions_of_bonding": 3, "is_polar": false, "nearest_neighbours_Å": {"V–O": 1.72, "Lu–O": 2.3}, "neighbours": {"Lu": "8 O (4 at 2.30 and 4 at 2.34 Å) [LuO₈ triangular dodecahedron]", "V": "4 O at 1.72 Å [VO₄ tetrahedron, angles 106 to 118°]", "O": "1 V at 1.72 Å and 2 Lu at 2.30 and 2.34 Å"}, "shortest_distances_of_other_pairs_Å": {"Lu–V": 3.51, "Lu–Lu": 3.7, "V–V": 3.7}, "lowest_mixture_of_other_formulas": [{"formula": "V2O5", "space_group": "P4/n", "share_of_atoms": 0.583, "formation_energy_eV_per_atom": -2.478, "structure_is_from": "our own calculations"}, {"formula": "Lu2O3", "space_group": "Ia-3", "share_of_atoms": 0.417, "formation_energy_eV_per_atom": -3.86, "structure_is_from": "the Materials Project"}], "energy_above_that_mixture_meV_per_atom": -174}, "measured": ["Measured on LuVO4 (I41/amd): band gap 3.87 eV (luminescence excitation spectra).", "Measured on LuVO4 (I41/amd): band gap 3.79 eV (normal-incidence reflectance maximum).", "Measured on LuVO4 (I41/amd): band gap 3.8 eV (single crystal).", "Measured on LuVO4 (zircon type, I41/amd): density 6.23 g/cm³.", "Measured on LuVO4 (zircon-type, I41/amd): density 6.266 g/cm³ (single crystal, 296 K, X-ray density, single-crystal X-ray diffraction).", "Measured on LuVO4 (I41/amd): volume 12.80 Å³/atom (298 K, diffraction)."], "notes_on_the_results": {"notes": ["The crystal's relaxation began in space group C2/c with 12 atoms in the primitive cell, and ended within 0.03 Å of the higher symmetry of space group I4_1/a.", "Through its 8 O, Lu shares edges with 4 Lu, and corners with 8 V. Through its 4 O, V shares corners with 8 Lu.", "The crystal lies 21 meV per atom above another structure of this formula, a measured one (COD 9013518) in space group I4_1/amd. That structure has a formation energy of −3.248 eV per atom and 12.7 Å³ per atom, and is listed with 12 atoms in its primitive cell. On its own mesh of k-points, that structure's gap is 3.3 eV in r²SCAN.", "The V₂O₅ in the mixture lies 12 meV per atom below a measured form, which is in space group Pmmn (COD 2020756).", "The relaxed crystal is itself among the listed phases, one from the Materials Project, and the Materials Project or the COD lists a sample in that entry's space group, which needn't be the relaxed crystal's.", "No moments survive from a start with parallel spins.", "The band gap is direct, at Γ."]}, "run_times": {"relaxation_and_ground_state": ["r²SCAN single point, 2 runs (12 atoms): 11 s (75 k-points, spin-polarised) and 12 s (288 k-points) on 4 vCPUs (AMD EPYC).", "r²SCAN relaxation (12 atoms, 75 k-points, 7 steps): 16 s on 4 vCPUs (AMD EPYC).", "r²SCAN single point with band energies, 2 runs (12 atoms, 75 k-points): 7 s (bands at 3 k-points) and 12 s (bands at 80 k-points) on 4 vCPUs (AMD EPYC).", "Together these used 3.9 vCPU-minutes."]}}